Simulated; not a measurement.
{"formula": "Zr3VZn8", "space_group": "R3m", "property": "relaxed structure and formation energy", "method": {"name": "r²SCAN", "program": "dft", "known_error": "On magnetic metals in our tests, it missed measured formation enthalpies by 0.08 eV per atom and volumes by 2% on average. Its competing phases and elements may have used any of our builds. Put on one zero, their energies agreed within 0.13 meV per atom in nine of ten, but about one magnetic run in fifty ended in another state."}, "notes": ["A learned potential took the relaxation's first steps, and DFT finished it. No distortion of lower symmetry was looked for, except any that an order of spins or orbitals brings, so the crystal may be unstable against one.", "In our tests the cohesive energies of 22 transition metals missed by 0.4 eV per atom on average, and a compound carries its elements' errors in proportion.", "The states at the Fermi level are averaged over about 0.1 eV.", "A label such as Zr1 counts that element's sites, in the structure's order.", "The formation energy is relative to ω-Zr (lower in r²SCAN than its usual form), bcc V and hcp Zn.", "Our list of phases has no other structure of this formula, so none was compared.", "r²SCAN can give a metal moments that are too large, or that the real one lacks, and can choose the wrong order."], "values": {"formation_energy_eV_per_atom": -0.312, "energy_above_hull_meV_per_atom": 3, "cohesive_energy_eV_per_atom": 3.11, "band_gap_eV": 0.0, "states_at_fermi_level_per_eV_per_atom": 0.35, "unenhanced_sommerfeld_coefficient_mJ_per_K2_per_mol_of_atoms": 0.82, "density_g_per_cm3": 7.36, "volume_Å3_per_atom": 15.94, "magnetic_order": "ferrimagnetic", "kind_of_order_is_decided_in_this_method": true, "net_moment_μB_per_formula_unit": 1.27, "dimensions_of_bonding": 3, "is_polar": true, "nearest_neighbours_Å": {"Zn–Zn": 2.55, "Zr–Zn": 2.95, "V–Zn": 2.98}, "neighbours": {"Zr1": "12 Zn (3 at 2.95, 3 at 2.99 and 6 at 3.03 Å), 3 V at 3.11 Å and 1 Zr at 3.22 Å", "Zr2": "12 Zn (3 at 3.00, 6 at 3.01 and 3 at 3.03 Å) and 4 Zr (3 at 3.17 and 1 at 3.22 Å)", "Zr3": "12 Zn (6 at 2.97, 3 at 3.02 and 3 at 3.11 Å), 1 V at 3.10 Å and 3 Zr at 3.17 Å", "V": "12 Zn (3 at 2.98, 3 at 3.00 and 6 at 3.02 Å) and 4 Zr (1 at 3.10 and 3 at 3.11 Å)", "Zn1": "6 Zn (3 at 2.56 and 3 at 2.57 Å), 3 Zr at 2.99 Å and 3 V at 3.00 Å [icosahedron]", "Zn2": "6 Zn at 2.58 Å and 6 Zr (3 at 3.00 and 3 at 3.02 Å) [icosahedron]", "Zn3": "6 Zn at 2.55 to 2.58 Å, 1 V at 2.98 Å and 5 Zr (2 at 3.01, 2 at 3.03 and 1 at 3.11 Å) [icosahedron]", "Zn4": "6 Zn (4 at 2.56, 1 at 2.57 and 1 at 2.58 Å), 4 Zr (1 at 2.95, 2 at 2.97 and 1 at 3.03 Å) and 2 V at 3.02 Å [icosahedron]"}, "lowest_mixture_of_other_formulas": [{"formula": "ZrZn2", "space_group": "Fd-3m", "share_of_atoms": 0.625, "formation_energy_eV_per_atom": -0.374, "structure_is_from": "the Materials Project"}, {"formula": "V2Zn3", "space_group": "I4/mmm", "share_of_atoms": 0.208, "formation_energy_eV_per_atom": -0.134, "structure_is_from": "Alexandria"}, {"formula": "ZrZn3", "space_group": "P6_3/mmc", "share_of_atoms": 0.167, "formation_energy_eV_per_atom": -0.322, "structure_is_from": "the Materials Project"}], "energy_above_that_mixture_meV_per_atom": 3}, "structure": {"cell": {"a": 5.123, "c": 25.245}, "sites": [["Zr", "3a", 0, 0, 0], ["Zr", "3a", 0, 0, 0.1274], ["Zr", "3a", 0, 0, 0.5059], ["V", "3a", 0, 0, 0.6286], ["Zn", "3a", 0, 0, 0.3152], ["Zn", "3a", 0, 0, 0.8151], ["Zn", "9b", 0.1671, 0.8329, 0.3978], ["Zn", "9b", 0.1669, 0.8331, 0.8988]], "relaxed_in": "r²SCAN", "before_relaxation": {"source": "a calculated one, made by putting other elements into a structure from the Materials Project or the Crystallography Open Database and relaxing it with the learned potential PET-OMat", "space_group": "R3m", "cell": {"a": 5.173, "c": 25.319}, "sites": [["Zr", "3a", 0, 0, 0], ["Zr", "3a", 0, 0, 0.1268], ["Zr", "3a", 0, 0, 0.5067], ["V", "3a", 0, 0, 0.6277], ["Zn", "3a", 0, 0, 0.3149], ["Zn", "3a", 0, 0, 0.8152], ["Zn", "9b", 0.1671, 0.8329, 0.3976], ["Zn", "9b", 0.1669, 0.8331, 0.8991]]}}, "notes_on_the_results": {"notes": ["The hull is built from a list of measured and predicted phases of these elements, in the same method. Most of those were relaxed by a learned potential and then loosely by DFT, which in a few left the potential's cell as it was. Where a further search of such a phase's structure and magnetic order ended lower and lowers the hull, that result counts."]}, "run_times": {"relaxation_and_ground_state": ["The learned potential PET-OMat, first guess at the structure, which DFT may not use (12 atoms): 11 s on 4 vCPUs (AMD EPYC).", "r²SCAN single point, 4 runs (12 atoms): from 12 s (256 k-points, light settings) to 22 s (256 k-points, spin-polarised, light settings) on 4 vCPUs (AMD EPYC), summing to 72 s.", "r²SCAN single point, 7 runs (spin-polarised): from 19 s (12 atoms, 500 k-points) to 2.0 min (48 atoms, 64 k-points, light settings) on 16 vCPUs (AMD EPYC), summing to 5.8 min.", "r²SCAN relaxation, 4 runs (spin-polarised): from 22 s (12 atoms, 242 k-points, 5 steps) to 2.4 min (48 atoms, 60 k-points, 5 steps) on 16 vCPUs (AMD EPYC), summing to 3.6 min.", "r²SCAN single point with band energies (12 atoms, 500 k-points, bands at 150 k-points, spin-polarised): 38 s on 16 vCPUs (AMD EPYC).", "Together these used 2.8 vCPU-hours."]}}